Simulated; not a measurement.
{"formula": "Sr2GaSiP", "space_group": "P2_1/m", "property": "point defect", "of": {"defect": "Ga vacancy"}, "method": {"name": "HSE06 supercell at one k-point, with the atoms held where r²SCAN+rVV10 left them after a search in PBEsol, and corrected for its size", "program": "VASP 6.6.1, with our DFT code for the band gap and the permittivities, and pydefect 0.10.1 for the correction"}, "notes": ["Charges from +3 to −3 were calculated, in a supercell of 50 atoms whose images lie 10.9 Å apart. There, at one mean-value k-point, away from Γ, VASP relaxed 32 defect structures with PBEsol, and then, with r²SCAN+rVV10, the best at each charge that the defect held. A relaxation stops, often at its first step in the second functional, once it is predicted to gain under 4 meV more in the first or 8 meV in the second, and that gain is counted. One that runs out of steps may have up to 50 meV left. The size correction (after Kumagai and Oba) uses a static permittivity of 17 to 26 by axis.", "At a charge of −1 or above, the vacancy's holes can bond the anions around it in many ways. So further starting structures brought those anions together, or moved one towards the empty site. The most promising new structures, if any, were also relaxed in r²SCAN+rVV10, and count where it finds them clearly lower. A still lower one isn't ruled out.", "Only the nearest neighbours are listed, so longer bonds may be left out.", "A shallow level's depth isn't the hybrid's own, since the model takes its mass and permittivity from the study in r²SCAN."], "caution": "Some of these results are doubtful; see the notes after them.", "values": {"host_band_gap_eV": 0.44, "stable_charges": [1, 0], "transition_levels": [{"charges": "+1/0", "above_valence_band_eV": 0.43, "below_conduction_band_eV": 0.01, "kind": "shallow donor"}]}, "structure": {"cell": {"a": 7.446, "b": 4.199, "c": 9.317, "beta": 107.5}, "sites": [["Sr", "2e", 0.1842, 0.25, 0.4029], ["Sr", "2e", 0.231, 0.25, 0.964], ["Ga", "2e", 0.5024, 0.25, 0.7344], ["Si", "2e", 0.68, 0.25, 0.3004], ["P", "2e", 0.823, 0.25, 0.8232]], "relaxed_in": "r²SCAN+rVV10", "starting_structure": "a calculated one from the Alexandria database"}, "ground_state": {"method": "r²SCAN+rVV10", "program": "our DFT code", "energy_above_hull_meV_per_atom": 102, "magnetic_order": "none"}, "notes_on_the_results": {"notes": ["VASP then ran HSE06 on three of the defect's structures and on the perfect cell, with the atoms held. Those are the states that were stable in r²SCAN or might become so, and the hybrid hasn't tested any other charge. The valence-band top is the perfect cell's highest level, moved by r²SCAN's step from its k-point to the true top, and the gap of 0.4 eV is HSE06's by our DFT code.", "As the Fermi level rises through the gap, the defect's charge goes from +1 to 0. (+1/0) is shallow: no deeper state of its electron was found, and a hydrogen-like model with a calculated band mass of 0.42 free-electron masses binds it by roughly 0.013 eV. No negative state was found to be stable in the gap.", "Counting from the valence-band top, the study from r²SCAN+rVV10's energies, in the same gap, has (+1/0) shallow, about 0.013 eV from the conduction-band bottom by a hydrogen-like model.", "At a charge of +1, one P atom nearby moves 2.0 Å, into the empty site, and then has 2 Si at 2.43 Å.", "In HSE06 some of the charge is in a band at a charge of 0, so that state is left out.", "These further numbers aren't settled. A state at a charge of 0 isn't counted, since some of the charge is in a band. If it is counted, then by HSE06's own states, at +2, +1 and 0, (+1/0) lies 0.06 eV inside the conduction band. The energy of so spread an electron depends on the cell. At its one k-point, the perfect crystal's lowest empty level lies 0.22 eV above the conduction-band bottom, and the electron gains up to 0.09 eV by exchange with itself.", "The remaining notes are on the crystal's structure and ground state.", "In r²SCAN+rVV10, a gap as narrow as this crystal's is often half the real one, or less."], "on_the_method": {"known_error": "This sort of defect wasn't checked systematically, but donors' levels deeper than 0.1 eV were 0.3 eV from measured ones on average, and anion vacancies' 0.5 eV."}}, "run_times": {"this_property": ["Our DFT code, r²SCAN single point, 2 runs (10 atoms): 6 s (36 k-points) and 14 s (144 k-points) on 4 vCPUs (AMD EPYC).", "Our DFT code, r²SCAN single point with band energies (10 atoms, 90 k-points, bands at 157 k-points): 9 s on 16 vCPUs (AMD EPYC).", "Our DFT code, r²SCAN single point with band energies, 2 runs (10 atoms): 15 s (90 k-points, bands at 35 k-points) and 36 s (72 k-points, bands at 4 k-points) on 4 vCPUs.", "Our DFT code, HSE06 single point with band energies, 4 runs (10 atoms, 70 k-points): from 1.9 min (bands at 4 k-points) to 9.0 min (bands at 8 k-points) on 16 vCPUs, summing to 18 min.", "Our DFT code, r²SCAN DFPT Γ-point phonons, permittivity and Born charges with their ground state (10 atoms, 144 k-points, further k-points of its own for the field's response): 3.4 min on 16 vCPUs (AMD EPYC).", "pydefect, finite-size charge corrections, 36 runs: 2 to 3 s each on 4 vCPUs, summing to 73 s.", "Its runs, timed or not, include those on the perfect crystal, and the semilocal search for the defect's structures."]}}